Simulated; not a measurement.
{"formula": "Ba3FeO4", "space_group": "R-3c", "property": "magnetic ordering temperature, exchange couplings and magnons", "method": {"name": "r²SCAN+U (U = 2.5 eV on Fe) fit to collinear orders' energies, with a classical Monte Carlo", "program": "The DFT code and UppASD 6.0.2", "known_error": "On oxides and fluorides with a U it was mostly too low, and came within a quarter of the measured ordering temperature for 7 of 9 in our first test but only 1 of 11 in a second, where it gave 0.1 to 2 times the measured one, and it was far too high for a ferromagnetic iodide."}, "notes": ["These values belong to the calculated collinear order, which may well not be the real one, and another order would have others.", "The couplings are from the energies of collinear orders, with the relaxed crystal held. 11 runs were made, in cells of up to 32 atoms. The k-meshes have 24 to 50 points.", "The model leaves out anisotropy, which can hold a collinear order against a small gain.", "The Curie–Weiss temperature is much rougher than an ordering temperature, and can have the wrong sign where couplings compete.", "A coupling's neighbours are the number of such pairs that an atom of its first site has, on average.", "With the same couplings, quantum spins S would have mean-field and Curie–Weiss temperatures (S + 1)/S times as large as these classical ones.", "With a U the couplings and magnons may still be too strong. Classical spins order too low, which can hide that in the temperature.", "The remaining notes are on the crystal's structure and ground state.", "In our tests on oxides, the gap in r²SCAN with a U missed measured ones by 0.5 eV on average, and was about as often too wide as too narrow.", "r²SCAN+U can choose the wrong magnetic order, or give one to a crystal that really has none."], "caution": "Some of these results are doubtful; see the notes after them.", "structure": {"cell": {"a": 7.905, "c": 16.714}, "sites": [["Ba", "18e", 0.418, 0, 0.25], ["Fe", "6a", 0, 0, 0.25], ["O", "6b", 0, 0, 0], ["O", "18e", 0.7637, 0, 0.25]], "relaxed_in": "r²SCAN+U (U = 2.5 eV on Fe)", "starting_structure": "a guess, made by putting other elements into another crystal's structure, and relaxing or resizing it with learned potentials"}, "values": {"neel_temperature_K": null, "mean_field_temperature_K": null, "curie_weiss_temperature_K": -0.33, "model_keeps_the_order": false, "magnon_bandwidth_meV": null, "mean_spins_with_what_they_induce_μB": {"Fe": 4.0}, "chief_couplings": [{"pair": "Fe–Fe", "distance_Å": 5.35, "neighbours": 6, "spins": "half opposed", "J_meV": 0.14}, {"pair": "Fe–Fe", "distance_Å": 7.2, "neighbours": 6, "spins": "opposed", "J_meV": -0.21}, {"pair": "Fe–Fe", "distance_Å": 7.91, "neighbours": 6, "spins": "parallel", "J_meV": 0.09}, {"pair": "Fe–Fe", "distance_Å": 8.36, "neighbours": 2, "spins": "half opposed", "J_meV": -0.1}]}, "ground_state": {"method": "r²SCAN+U", "program": "dft", "energy_above_hull_meV_per_atom": 0, "magnetic_order": "antiferromagnetic"}, "notes_on_the_results": {"notes": ["They are fitted to E = −Σ J e·e over pairs of unit vectors, so a positive J favours parallel spins. There are 4 couplings, out to 8.4 Å, which take in those of longer bonds. The fit misses the energies by 0.00 meV per spin, where those energies span 1.6 meV per spin.", "All of one atom's couplings add up to: Fe +1.80 meV. In such a sum each counts as positive where it favours this order. In the model, parallel spins lie 0.94 meV per spin above this order, with the structure held.", "Cooled in UppASD, the model ends in a spiral or canted state, 0.10 meV per spin below this order. That gain is 9.6% of the cooled state's energy. In that state the Fe–Fe pairs at 5.35 Å that are opposed in this order have a mean cosine of +0.26, and the Fe–Fe pairs at 5.35 Å that are parallel in this order have a mean cosine of +0.26.", "In a classical Monte Carlo (UppASD) the cooled state orders at 5.8 K, against 7.7 K in mean field. Since that state isn't the collinear order that was calculated, neither of its temperatures is given as a value."]}, "run_times": {"this_property": ["r²SCAN+U single point, 9 runs (32 atoms, spin-polarised): from 11 s (25 k-points) to 26 s (24 k-points) on 16 vCPUs (AMD EPYC), summing to 2.4 min.", "r²SCAN+U single point, 2 runs (16 atoms, 50 k-points, spin-polarised): 16 to 19 s each on 4 vCPUs (AMD EPYC).", "UppASD, classical Heisenberg Monte Carlo temperature scan with the model's ground state (4 spins and 40 couplings per cell, supercells of some thousands of spins): 16 s on 16 vCPUs (Intel Xeon).", "Together these used 45 vCPU-minutes."]}}